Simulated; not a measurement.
{"formula": "Ni6IrZn", "space_group": "P4/mmm", "property": "magnetic moments under pressure", "method": {"name": "r²SCAN, from cells of slightly less and more volume with the shape and atoms relaxed, at 0 K", "program": "dft", "known_error": "In our tests of r²SCAN on three strongly magnetic metals, the net moment's fall with pressure was within 12% of the measured one in two of them, but three times too small in YFe₂, and in 29 crystals whose d ln m/d ln V was 1 or more, another meta-GGA found no magnetic order in half, and typically differed by a factor of two in the rest."}, "notes": ["The values leave out spin–orbit coupling.", "The remaining notes are on the crystal's structure and ground state.", "The magnetic orders were compared without spin–orbit coupling, which is strong on Ir, and can change which is lowest.", "r²SCAN can give a metal moments that are too large, or that the real one lacks, and can choose the wrong order."], "structure": {"cell": {"a": 3.578, "c": 7.076}, "sites": [["Ni", "1a", 0, 0, 0], ["Ni", "1b", 0, 0, 0.5], ["Ni", "4i", 0, 0.5, 0.2521], ["Ir", "1c", 0.5, 0.5, 0], ["Zn", "1d", 0.5, 0.5, 0.5]], "relaxed_in": "r²SCAN", "starting_structure": "a calculated one from the Alexandria database"}, "values": {"log_moment_slope_with_log_volume": 1.47, "hydrostatic_bulk_modulus_GPa": 212}, "ground_state": {"method": "r²SCAN", "program": "dft", "energy_above_hull_meV_per_atom": 9, "magnetic_order": "ferromagnetic"}, "notes_on_the_results": {"notes": ["With 2% less and more volume (steps of 0.02 in ln V), and the shape and atoms relaxed, in the same magnetic order, the pressure changes by +4.47 and −4.03 GPa, which is a bulk modulus of 212 GPa. Each 1% of volume changes a by 0.33% and c by 0.35%.", "The integral of the spin density's size, which is 0.73 μB per atom, changes by −2.81% when squeezed and by +3.05% when stretched, so d ln m/d ln V is 1.47. The net moment changes by −0.124 and +0.137 μB per formula unit."]}, "run_times": {"this_property": ["r²SCAN relaxation in a fixed cell, 7 runs (8 atoms, 968 k-points, spin-polarised): from 7 s (1 step) to 22 s (3 steps) on 16 vCPUs, summing to 84 s."]}}